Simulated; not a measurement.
{"formula": "SrN", "space_group": "C2/m", "property": "effective masses", "method": {"name": "r²SCAN without spin–orbit coupling or phonons, as the bare bands' conductivity masses, averaged over each edge's carriers at 300 K", "program": "The DFT code and BoltzTraP2 26.3.1", "known_error": "We have no test on magnets, whose masses depend strongly on the functional."}, "notes": ["A carrier's mass is the harmonic mean over directions.", "The distance to the next band is the least at one k-point, among the states within 0.1 eV of the edge.", "The masses are averaged over magnetic domains.", "The moments are held in their order, which a real crystal may have lost at 300 K. Another order, even of nearly the same energy, can halve or double a heavy mass.", "The remaining notes are on the crystal's structure and ground state.", "r²SCAN can choose the wrong magnetic order, or give one to a crystal that really has none."], "caution": "Some of these results are doubtful; see the notes after them.", "values": {"electron_mass_mₑ": 2.0, "electron_masses_by_direction_mₑ": {"along b": 1.5, "at 20° from the normal to the bc plane": 1.9, "at 20° from c": 3.9}, "electron_density_of_states_mass_mₑ": 2.3, "effective_density_of_conduction_states_at_300_K_per_cm3": 8.8e+19, "distance_to_the_next_conduction_band_of_its_spin_eV": 0.6, "hole_mass_mₑ": 2.4, "hole_masses_by_direction_mₑ": {"at 42° from c": 1.9, "at 42° from the normal to the bc plane": 2.4, "along b": 3.8}, "hole_density_of_states_mass_mₑ": 3.7, "effective_density_of_valence_states_at_300_K_per_cm3": 1.8e+20, "distance_to_the_next_valence_band_of_its_spin_eV": 0.04}, "structure": {"cell": {"a": 13.495, "b": 3.79, "c": 6.704, "beta": 94.39}, "sites": [["Sr", "4i", 0.144, 0, 0.4114], ["Sr", "4i", 0.3459, 0, 0.1121], ["N", "4i", 0.2545, 0, 0.7515], ["N", "4i", 0.4781, 0, 0.4156]], "relaxed_in": "r²SCAN", "starting_structure": "a measured one from the Crystallography Open Database"}, "ground_state": {"method": "r²SCAN", "program": "dft", "energy_above_hull_meV_per_atom": 0, "magnetic_order": "antiferromagnetic"}, "notes_on_the_results": {"notes": ["The gap of these bands, 0.57 eV, is well under HSE06's, 0.97, so their edges may be other states than the real ones, or have other shapes.", "The magnetic cell is twice as large as the crystal's primitive cell. That folds the bands, so the next band can be the same one, brought from another wavevector.", "The remaining notes are on the crystal's structure and ground state.", "Where a spin is spread over several atoms, as here, the gap in r²SCAN was typically about half of HSE06's in our tests."]}, "run_times": {"this_property": ["r²SCAN single point with band energies, 5 runs (16 atoms, 120 k-points, spin-polarised): from 20 s (bands at 76 k-points) to 91 s (bands at 320 k-points) on 16 vCPUs, summing to 5.1 min.", "BoltzTraP2, band interpolation and Boltzmann transport (16 atoms, 16 bands, 604 irreducible k-points): 9 s on 4 vCPUs (Intel Xeon).", "Together these used 82 vCPU-minutes."]}}